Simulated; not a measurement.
{"property": "hyperfine couplings of a paramagnetic defect, as ESR and ENDOR would see them", "host": "monoclinic HfO₂", "formula": "HfO2", "defect": "F on a site of O next to Y on a site of Hf", "symbol": "F_O–Y_Hf", "charge": -1, "spin_S": "1/2", "lies_on": "site 2 of O's 2 kinds (3 Hf at a mean 2.08 Å in the crystal)", "method": "Every coupling is calculated by DFT, and not measured, in the plane-wave PAW program VASP 6.6.1 (a patched build), with the tensors as in Szász, Hornos, Marsman and Gali (Phys. Rev. B 88, 075202). Each is under its method's name: the screened hybrid HSE06; DD-PBE0, an unscreened hybrid with a share of 1/ε∞ = 0.22 of exact exchange (with ε∞ from r²SCAN in our DFT code); the meta-GGA r²SCAN; or the GGA PBEsol. With less exact exchange a trapped carrier tends to spread further. The cell has 144 sites, on r²SCAN's lattice from our DFT code, with the Γ point alone, a cutoff of 400 eV and the PAW files F, Hf_sv, O and Y_sv. The starting structure and the spin came from an earlier search over sites, shapes and spins, in r²SCAN and HSE06 in our DFT code. HSE06 relaxed it at that spin, aiming at forces under 0.05 eV/Å. Each method was then made self-consistent at that one structure and spin, from HSE06's orbitals. The contact term includes VASP's perturbative term for the core's polarisation at F and O, which VASP finds with a GGA's potential in every method. It leaves out the frozen core's polarisation at Hf and Y. No quadrupole coupling is given for Hf, as the field gradient there depends too much on the PAW file or on spin–orbit coupling. The calculation is scalar-relativistic, with no spin–orbit coupling, and so has no g shift and no orbital term. It has no vibrations either. Nuclear spins, moments and abundances are from EasySpin's table, after Stone (IAEA INDC(NDS)-0658 and 0650).", "lab_check": "Couplings of a host's own d metal, or of a guest like it, with spin in its d shell are hardly checked, and may be as poor as those of other transition metals. For transition-metal guests' own nuclei, the method missed its check against 28 measured couplings: HSE06's median error in a coupling's size was 39%, with 8 within 30%. DD-PBE0's was 39%, r²SCAN's 51% and PBEsol's 48%. Even the 16 d³ and d⁵ ions of V to Fe, which have little orbital moment, were all too small in size in HSE06, by 30 to 57%. The 5 d⁷ and d⁸ ions of Co, Ni and Cu, whose orbital term is left out, were all too large, by 15 to 216%. For nuclei other than transition-metal guests' own, the method passed its check against 73 measured couplings of 45 centres: HSE06's median error in a coupling's size was 7%, with 65 within 30%. DD-PBE0's was 7%, r²SCAN's 10% and PBEsol's 19%. HSE06's median error in 16 measured quadrupole couplings' sizes was 8%, and 58 of 71 centres had the point group of their source's model. Signs weren't checked, and many of the measured values were read from abstracts or from others' tables. Another 8 measured centres have no finished calculation.", "known_error": "In tests in HSE06 on a few centres, the largest coupling of the atom with the most spin changed by up to 7% in a cell twice as large (5 centres, in SiC, AlN, Si₃N₄ and HfO₂), by up to 3% with a higher cutoff and finer grids (9 centres), and by under 1% when relaxed further (10). In the first two of those tests, weaker couplings changed by up to 11% and 6%. All of those were at the Γ point. For five more centres in smaller cells of InGaZnO₄, In₂O₃ and ZnO, three of them at a mean-value point, the higher cutoff and finer grids changed none by over 4%. In narrower gaps the spin reaches further, and the errors are larger: for Se⁺ in Si, in PBEsol, 512 sites on a mesh changed the nearest Si's coupling by about 20%, and a weaker one by over a factor of two. Each PAW file was tested on a few small radicals or free ions, against all-electron X2C in PySCF in the same functional, with the coupling's operator by our own code. Each isotope below has VASP's error in a for the worst test with s-like spin, and for the worst with pure p or d spin, whose a comes from polarisation alone, where there was such a test. Those errors are percentages of the all-electron HSE06 value, and a positive one lies on the side away from zero. With p or d spin, much of r²SCAN's and PBEsol's difference from HSE06 in a is this error in the core's treatment, so b and the atoms' spins compare the functionals more fairly. The field gradients weren't tested in that way. Quadrupole couplings of B, Zn, Ga, Ge and In may be somewhat off. Searching 61 defects again, with three times the random moves, found a lower state at 7 of their 183 stable charges (4%).", "definitions": "Couplings are for H = S·A·I, with the state's whole spin S, and include the sign of the isotope's magnetic moment. The isotropic part a is the contact term. The axial part b is half of the dipolar principal value of largest size, so an axial tensor has a + 2b along its axis and a − b across it. At g = 2, 28.0 MHz splits a line by 1 mT. Vzz is the electric field gradient's principal value of largest size, and η is |Vxx − Vyy|/|Vzz|. In the methods other than HSE06, b and Vzz are from the principal values whose axes lie nearest to HSE06's. An atom's spin is the net spin, in electrons, of all the space that is nearer to it than to any other atom, so a vacancy's is shared among its neighbours. The parts by angular momentum are those within its PAW sphere, which misses much of a diffuse orbital and can take in some of a neighbour's. Places are in Å from the defect's middle. They and the axes are in the Cartesian frame of the primitive cell below. A small v is a vacancy.", "notes": ["Spin lies in the d shell of Hf. Except in high-spin d⁵ and octahedral d³, the missing orbital term can change its couplings by up to a factor of three, or even their sign."], "structure_in_HSE06": {"in_words": "One F lies on a 3-fold site of O, with 2 Hf at 2.16 to 2.22 Å, 1 Y at 2.24 Å and 4 O at 2.47 to 2.76 Å. One Y lies on a 7-fold site of Hf, with 6 O at 2.15 to 2.33 Å and 1 F at 2.24 Å. Those two atoms are 2.24 Å apart.", "atoms_as_element_x_y_z_spin": ["F 0.63 0.85 -0.37 0.01", "Y -0.63 -0.85 0.37 0.00", "O 1.25 -1.84 0.65 0.00", "Hf 2.45 1.99 -0.12 0.29", "O -1.33 -2.32 -1.14 0.00", "Hf -0.19 1.45 -2.33 0.01", "O 0.19 -0.06 2.31 0.00", "O -1.76 -2.38 1.58 0.00", "O -2.24 0.40 1.39 0.00", "O -1.70 0.33 -1.34 0.00", "O 1.57 2.48 -1.97 0.02", "O 1.05 3.28 0.71 0.06", "O 0.99 -0.10 -2.94 0.00", "O -1.23 2.94 -1.07 0.00", "O 2.97 0.40 1.33 0.01", "O 3.38 0.28 -1.29 0.01"]}, "spin_on_all_atoms_by_element": {"HSE06": {"F": 0.01, "Hf": 0.64, "O": 0.35, "Y": 0.0}, "DD-PBE0": {"F": 0.01, "Hf": 0.63, "O": 0.36, "Y": 0.0}, "r²SCAN": {"F": 0.01, "Hf": 0.64, "O": 0.35, "Y": 0.0}, "PBEsol": {"F": 0.01, "Hf": 0.63, "O": 0.36, "Y": 0.0}}, "isotopes": {"¹⁹F": {"I": "1/2", "γ/2π_MHz/T": 40.078, "natural_abundance_percent": 100.0, "tests_on_radicals": {"with s-like spin": {"all_electron_a_in_HSE06_MHz": 999, "VASP's_error_percent": {"HSE06": -1, "r²SCAN": 7, "PBEsol": 0}}, "with pure p spin": {"all_electron_a_in_HSE06_MHz": 153, "VASP's_error_percent": {"HSE06": 32, "r²SCAN": 205, "PBEsol": 59}}, "VASP's_error_in_b_in_HSE06_percent": 1}}, "⁸⁹Y": {"I": "1/2", "γ/2π_MHz/T": -2.095, "natural_abundance_percent": 100.0, "tests_on_radicals": {"with pure d spin": "none", "with s-like spin": {"all_electron_a_in_HSE06_MHz": -782, "VASP's_error_percent": {"HSE06": 3, "r²SCAN": 4, "PBEsol": 3}}, "VASP's_error_in_b_in_HSE06_percent": 8}}, "¹⁷⁷Hf": {"I": "7/2", "γ/2π_MHz/T": 1.728, "Q_barn": 3.37, "natural_abundance_percent": 18.6, "tests_on_radicals": {"with pure d spin": "none", "with s-like spin": {"all_electron_a_in_HSE06_MHz": 511, "VASP's_error_percent": {"HSE06": 10, "r²SCAN": 10, "PBEsol": 12}}, "VASP's_error_in_b_in_HSE06_percent": -7}}, "¹⁷O": {"I": "5/2", "γ/2π_MHz/T": -5.774, "Q_barn": -0.0256, "natural_abundance_percent": 0.038, "tests_on_radicals": {"with s-like spin": {"all_electron_a_in_HSE06_MHz": -275, "VASP's_error_percent": {"HSE06": 3, "r²SCAN": 15, "PBEsol": 6}}, "with pure p spin": {"all_electron_a_in_HSE06_MHz": -58.8, "VASP's_error_percent": {"HSE06": 5, "r²SCAN": 69, "PBEsol": 19}}, "VASP's_error_in_b_in_HSE06_percent": 2}}}, "about_the_shells": "No symmetry was imposed on the runs. The approximate point group has those of the crystal's operations that keep the nearby atoms within 0.07 Å (0.2 Å in a flexible network, if its bonds match), and the main spins and their couplings within 15%, in HSE06 or on a mesh if one was run. Spins and tensors are averaged over it, since the supercell and its k-point often have less symmetry than the defect. Where they split like nuclei by more than that, the group found is too low. A shell is the nuclei of one element that lie about as far from the defect's middle and whose principal values match within about 5% of the largest, by symmetry or by chance. Its values are their mean, and its place, neighbours and axis are those of one of them. Only the defect's own atoms, those with the most spin and the most strongly coupled are given, and none that lies nearly as close to the defect's image in the next cell. The values are for one frozen structure, whose spin can be gathered on fewer atoms than ESR finds. A real centre that hops or tunnels between like distortions shows their average, and one on another of the host's sites may differ.", "approximate_point_group": "C1", "shells": [{"nucleus": "¹⁹F", "count": 1, "role": "the defect's own", "place_Å": "0.63 0.85 -0.37", "from_the_nearest_atom_with_the_most_spin_Å": 2.16, "neighbours": "2 Hf at 2.16 to 2.22 Å, 1 Y at 2.24 Å and 1 O at 2.47 Å", "spin_on_each_atom": {"HSE06": 0.01, "DD-PBE0": 0.01, "r²SCAN": 0.009, "PBEsol": 0.009}, "spin_in_its_sphere_in_HSE06": {"p": 0.001}, "isotropic_a_MHz": {"HSE06": 12.5, "DD-PBE0": 12.6, "r²SCAN": 17.3, "PBEsol": 9.6}, "core's_part_of_a_in_HSE06_MHz": -2.23, "axial_b_MHz": {"HSE06": 6.06, "DD-PBE0": 6.08, "r²SCAN": 6.07, "PBEsol": 5.68}, "principal_values_in_HSE06_MHz": [24.6, 7.0, 5.87], "axis_of_b_in_HSE06": "0.78 -0.62 0.00"}, {"nucleus": "⁸⁹Y", "count": 1, "role": "the defect's own", "place_Å": "-0.63 -0.85 0.37", "from_the_nearest_atom_with_the_most_spin_Å": 4.22, "neighbours": "6 O at 2.15 to 2.33 Å and 1 F at 2.24 Å", "spin_on_each_atom": {"HSE06": 0.0, "DD-PBE0": 0.0, "r²SCAN": 0.0, "PBEsol": 0.001}, "isotropic_a_MHz": {"HSE06": 0.05, "DD-PBE0": 0.05, "r²SCAN": 0.08, "PBEsol": 0.07}, "axial_b_MHz": {"HSE06": 0.02, "DD-PBE0": 0.02, "r²SCAN": 0.03, "PBEsol": 0.03}, "principal_values_in_HSE06_MHz": [0.09, 0.04, 0.01]}, {"nucleus": "¹⁷⁷Hf", "count": 1, "place_Å": "4.47 4.42 0.34", "from_the_nearest_atom_with_the_most_spin_Å": 3.19, "neighbours": "7 O at 2.07 to 2.25 Å", "spin_on_each_atom": {"HSE06": 0.167, "DD-PBE0": 0.166, "r²SCAN": 0.159, "PBEsol": 0.144}, "spin_in_its_sphere_in_HSE06": {"s": 0.001, "p": 0.003, "d": 0.139}, "isotropic_a_MHz": {"HSE06": -18.7, "DD-PBE0": -17.6, "r²SCAN": -25.3, "PBEsol": -10.5}, "axial_b_MHz": {"HSE06": 6.04, "DD-PBE0": 6.15, "r²SCAN": 5.2, "PBEsol": 5.6}, "principal_values_in_HSE06_MHz": [-25.9, -23.7, -6.67], "axis_of_b_in_HSE06": "0.98 0.20 0.07"}, {"nucleus": "¹⁷⁷Hf", "count": 1, "role": "the one with the most spin in HSE06", "place_Å": "2.45 1.99 -0.12", "neighbours": "6 O at 2.07 to 2.27 Å and 1 F at 2.16 Å", "spin_on_each_atom": {"HSE06": 0.285, "DD-PBE0": 0.28, "r²SCAN": 0.265, "PBEsol": 0.225}, "spin_in_its_sphere_in_HSE06": {"s": 0.002, "p": 0.003, "d": 0.249}, "isotropic_a_MHz": {"HSE06": -10.6, "DD-PBE0": -8.12, "r²SCAN": -12.0}, "axial_b_MHz": {"HSE06": 7.4, "DD-PBE0": 7.53, "r²SCAN": 5.58, "PBEsol": 6.56}, "principal_values_in_HSE06_MHz": [-21.6, -14.3, 4.25], "axis_of_b_in_HSE06": "0.02 1.00 -0.08"}, {"nucleus": "¹⁷⁷Hf", "count": 1, "place_Å": "4.96 1.38 -2.29", "from_the_nearest_atom_with_the_most_spin_Å": 3.37, "neighbours": "7 O at 2.05 to 2.24 Å", "spin_on_each_atom": {"HSE06": 0.029, "DD-PBE0": 0.029, "r²SCAN": 0.033, "PBEsol": 0.037}, "spin_in_its_sphere_in_HSE06": {"s": 0.001, "d": 0.028}, "isotropic_a_MHz": {"HSE06": 18.9, "DD-PBE0": 19.1, "r²SCAN": 14.3, "PBEsol": 16.5}, "axial_b_MHz": {"HSE06": -0.95, "DD-PBE0": -0.98, "r²SCAN": -0.95, "PBEsol": -1.17}, "principal_values_in_HSE06_MHz": [20.0, 19.7, 17.0], "axis_of_b_in_HSE06": "-0.27 -0.59 0.76"}, {"nucleus": "¹⁷O", "count": 1, "place_Å": "4.05 2.92 -1.15", "from_the_nearest_atom_with_the_most_spin_Å": 2.12, "neighbours": "4 Hf at 2.12 to 2.29 Å", "spin_on_each_atom": {"HSE06": 0.09, "DD-PBE0": 0.09, "r²SCAN": 0.085, "PBEsol": 0.078}, "spin_in_its_sphere_in_HSE06": {"p": 0.022}, "isotropic_a_MHz": {"HSE06": -4.32, "DD-PBE0": -4.22, "r²SCAN": -9.72, "PBEsol": -1.23}, "core's_part_of_a_in_HSE06_MHz": 4.18, "axial_b_MHz": {"HSE06": -7.16, "DD-PBE0": -7.14, "r²SCAN": -6.99, "PBEsol": -6.14}, "principal_values_in_HSE06_MHz": [-18.6, 3.49, 2.18], "axis_of_b_in_HSE06": "0.69 -0.65 -0.32", "quadrupole_coupling_eQVzz/h_MHz": {"HSE06": 0.37, "DD-PBE0": 0.37, "r²SCAN": 0.32, "PBEsol": 0.28}, "η_in_HSE06": 0.76}, {"nucleus": "¹⁷⁷Hf", "count": 1, "place_Å": "4.95 6.58 -2.26", "from_the_nearest_atom_with_the_most_spin_Å": 5.65, "neighbours": "7 O at 2.04 to 2.26 Å", "spin_on_each_atom": {"HSE06": 0.01, "DD-PBE0": 0.011, "r²SCAN": 0.013, "PBEsol": 0.015}, "spin_in_its_sphere_in_HSE06": {"s": 0.001, "d": 0.009}, "isotropic_a_MHz": {"HSE06": 17.8, "DD-PBE0": 18.1, "r²SCAN": 16.0, "PBEsol": 18.3}, "axial_b_MHz": {"HSE06": -0.43, "DD-PBE0": -0.45, "r²SCAN": -0.43, "PBEsol": -0.54}, "principal_values_in_HSE06_MHz": [18.4, 18.0, 16.9], "axis_of_b_in_HSE06": "0.56 0.02 0.83"}, {"nucleus": "¹⁷⁷Hf", "count": 1, "place_Å": "4.08 1.39 2.96", "from_the_nearest_atom_with_the_most_spin_Å": 3.53, "neighbours": "7 O at 2.04 to 2.24 Å", "spin_on_each_atom": {"HSE06": 0.01, "DD-PBE0": 0.01, "r²SCAN": 0.012, "PBEsol": 0.015}, "spin_in_its_sphere_in_HSE06": {"d": 0.01}, "isotropic_a_MHz": {"HSE06": 12.4, "DD-PBE0": 12.4, "r²SCAN": 10.1, "PBEsol": 11.5}, "axial_b_MHz": {"HSE06": -0.35, "DD-PBE0": -0.35, "r²SCAN": -0.34, "PBEsol": -0.37}, "principal_values_in_HSE06_MHz": [12.9, 12.6, 11.7], "axis_of_b_in_HSE06": "0.42 0.79 0.45"}], "agreement_between_methods": {"about": "Each is against HSE06. The overlap is 1 − Σ|s − s′|/Σ(|s| + |s′|) over all atoms, and is 1 where their spins are the same. The counts and the mean are over the shells above that have a principal value of 5 MHz or more in HSE06, and the mean is of the changes' sizes, in the principal value whose axis lies nearest to that of HSE06's largest. DD-PBE0 has nearly HSE06's share of exact exchange in this host, so their agreement is little test.", "DD-PBE0": {"overlap_of_the_atoms'_spins": 0.99, "shells_with_the_same_sign_of_a": "7 of 7", "same_strongest_shell": true, "mean_change_in_the_largest_principal_value_percent": 3}, "r²SCAN": {"overlap_of_the_atoms'_spins": 0.96, "shells_with_the_same_sign_of_a": "7 of 7", "same_strongest_shell": true, "mean_change_in_the_largest_principal_value_percent": 17}, "PBEsol": {"overlap_of_the_atoms'_spins": 0.88, "shells_with_the_same_sign_of_a": "6 of 7", "same_strongest_shell": false, "mean_change_in_the_largest_principal_value_percent": 26}}, "host_crystal": {"space_group": "P2_1/c", "primitive_cell_Å": ["5.1136 0.0000 -0.0068", "0.0000 5.1816 0.0000", "-0.8647 0.0000 5.2237"], "supercell_matrix": [[-1, 2, -1], [1, 2, 1], [2, -1, -1]], "nearest_image_Å": 12.4}, "run_times": ["a rough start in PBEsol or PBEsol+U, an HSE06 relaxation, and the couplings in HSE06 and then in the three other methods, in VASP (144 atoms): 6,521 s on 16 vCPUs (AMD EPYC)."]}